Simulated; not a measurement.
{"formula": "ErMoO4Cl", "space_group": "C2/m", "property": "refractive index and optical absorption", "method": {"name": "r²SCAN by independent particles, moved to HSE06's gap, without excitons, local fields, phonons or spin–orbit coupling", "program": "our DFT code"}, "notes": ["The 4f electrons of Er are held in the core, so every transition from or to them is missing, and the real crystal can absorb light below these onsets.", "The onsets share the error of HSE06's gap. In our tests on 25 oxides of early transition metals to which it gave 2 to 4 eV, HSE06 missed the measured gap, mostly an edge of absorption, by 0.4 eV on average, and was usually too wide.", "Coordinates of k are in the reciprocal axes of the conventional cell.", "The remaining notes are on the crystal's structure and ground state.", "Er is calculated as trivalent, with its 4f electrons held in the core, so their moment and levels are left out. Its PAW file is pslibrary's, regenerated with an added f projector that was set by agreement with VASP.", "The gap in r²SCAN is usually too narrow, but the 4f levels that are left out, above all Pr's and Tb's, can really lie inside a wide gap, and make the real one narrower still."], "values": {"refractive_index_at_long_wavelengths": 1.96, "electronic_permittivity": 3.85, "refractive_index_at_589_nm": 2.01, "refractive_index_at_589_nm_by_polarisation": {"along b": 1.92, "at 3° from c": 2.05, "nearly perpendicular to the bc plane": 2.06}, "birefringence_at_long_wavelengths": 0.121, "birefringence_at_589_nm": 0.133, "abbe_number": 28, "onset_of_direct_absorption_at_1_per_μm_eV": 4.38, "onset_above_band_gap_eV": 0.63, "onset_of_direct_absorption_at_10_per_μm_eV": 5.03, "direct_absorption_at_589_nm_per_μm": 0, "efficiency_of_an_ideal_solar_cell_0.5_μm_thick_by_direct_absorption_percent": 0.0}, "structure": {"cell": {"a": 10.157, "b": 7.162, "c": 6.785, "beta": 107.41}, "sites": [["Er", "4i", 0.2229, 0, 0.1105], ["Mo", "4i", 0.3626, 0, 0.7314], ["O", "4i", 0.2954, 0, 0.4636], ["O", "4i", 0.4569, 0, 0.1989], ["O", "8j", 0.2006, 0.309, 0.1534], ["Cl", "4i", 0.0093, 0, 0.7645]], "relaxed_in": "r²SCAN", "starting_structure": "a calculated one from the Materials Project"}, "ground_state": {"method": "r²SCAN", "program": "our DFT code", "energy_above_hull_meV_per_atom": 0, "magnetic_order_without_4f_moments": "none"}, "notes_on_the_results": {"notes": ["Every transition is moved up by 0.87 eV, which makes the least direct gap 4.13 eV, as in HSE06. The band gap in HSE06 is 3.76 eV, and without phonons nothing is absorbed between the two.", "The transition across r²SCAN's least direct gap, at a point near k = (0.05, 0.05, 0.1), is forbidden or nearly so: its Kane energy 2|p|²/m is under 0.01 eV. The first transition at that point whose mean Kane energy is 1 eV or more lies 1.25 eV higher.", "Some polarisation reaches 1 per μm at 4.35 eV, and at 4.57 eV all of them do, a spread of 0.22 eV. The first polarisation lies perpendicular to the bc plane and the last nearly perpendicular to the ab plane, 75° apart.", "Up to 11 eV, the mean ε₂, smoothed, has peaks of 4.8 at 6.0 eV and 5.5 at 9.6 eV."], "on_the_method": {"known_error": "We have no test with 4f electrons held in the core, and in our tests on 54 other crystals with direct gaps over 1.2 eV, it missed the refractive index measured below the gap by 3% on average."}}, "run_times": {"this_property": ["Our DFT code, HSE06 single point with band energies (14 atoms, 48 k-points, bands at 5 k-points): 3.0 min on 16 vCPUs (Intel Xeon).", "Our DFT code, r²SCAN single point with independent-particle optics, 2 runs (14 atoms, 72 k-points): 20 s (1 k-point for the optics, 44 empty bands) and 4.2 min (68 empty bands) on 4 vCPUs (AMD EPYC).", "Together these used 67 vCPU-minutes."]}}